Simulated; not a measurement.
{"formula": "DyFe6Sn6", "space_group": "Cmcm", "property": "Bader charges", "method": {"name": "r²SCAN, with Bader's analysis of the density", "program": "our DFT code", "known_error": "In our tests on ten compounds of lanthanides with 4f in the core, our DFT code's charge on the lanthanide was 0.03 to 0.08 e higher than VASP's, and no other element's differed by more."}, "notes": ["Sites are numbered by element in the order of the structure's list, and are given only where an element's atoms differ by 0.05 e or more.", "A Bader charge is not an oxidation state: in a salt it's usually smaller, and in an alloy it also counts how the atoms share the space.", "Our own script averages the atoms' charges, and gives any maximum of the density on a bond between two like atoms of a non-metal or metalloid to those atoms.", "Electrons between the atoms, as in an electride, count as an atom's unless the density has a maximum there.", "The values leave out spin–orbit coupling.", "The remaining notes are on the crystal's structure and ground state.", "Dy is calculated as trivalent, with its 4f electrons held in the core, so their moment and levels are left out. Its PAW file is pslibrary's, regenerated with an added f projector that was set by agreement with VASP.", "r²SCAN puts the magnetic metals Cr, Fe and Co too low in energy beside many of their compounds, so one that has been made can seem unstable, most of all where that element is among its competing phases. r²SCAN puts grey tin, the reference for Sn, about 0.1 eV per atom too far below white tin, the metal (against the real difference in Mehl et al., arXiv:2010.07168). So a metal's formation energy can be about 0.1 eV too high for each Sn atom, as our fit to measured intermetallics also finds, with a wide scatter. That changes its energy above the hull only where elemental Sn is a competing phase.", "r²SCAN can give a metal moments that are too large, or that the real one lacks, and can choose the wrong order."], "caution": "The crystal's structure or ground state is in some doubt; see the notes after the results.", "values": {"mean_charges_e": {"Dy": 1.42, "Fe": 0.01, "Sn": -0.25}, "charges_of_unlike_sites_e": {"Sn1": -0.14, "Sn2": 0.02, "Sn3": -0.34, "Sn4": -0.49, "Sn5": -0.26}, "mean_basin_volumes_Å3": {"Dy": 16.6, "Fe": 13.6, "Sn": 21.4}}, "structure": {"cell": {"a": 8.962, "b": 18.699, "c": 5.419}, "sites": [["Dy", "4c", 0, 0.1282, 0.25], ["Fe", "8d", 0.25, 0.25, 0], ["Fe", "8e", 0.2467, 0, 0], ["Fe", "8g", 0.2469, 0.8751, 0.25], ["Sn", "4c", 0, 0.2954, 0.25], ["Sn", "4c", 0, 0.46, 0.25], ["Sn", "4c", 0, 0.7896, 0.25], ["Sn", "4c", 0, 0.9581, 0.25], ["Sn", "8g", 0.164, 0.6247, 0.25]], "relaxed_in": "r²SCAN", "starting_structure": "a calculated one from the Materials Project"}, "ground_state": {"method": "r²SCAN", "program": "our DFT code", "energy_above_hull_meV_per_atom": 67, "magnetic_order_without_4f_moments": "antiferromagnetic", "kind_of_order_is_decided_in_this_method": false}, "notes_on_the_results": {"notes": ["The remaining notes are on the crystal's structure and ground state.", "The magnetic order is undecided, since the lowest states are too close to rank with confidence."]}, "run_times": {"this_property": ["Our DFT code, r²SCAN single point with Bader charges (52 atoms, 96 k-points, spin-polarised): 6.5 min on 16 vCPUs (Intel Xeon)."]}}